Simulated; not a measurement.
{"formula": "MgTiPtZn", "space_group": "F-43m", "property": "orbital make-up of the electronic states", "method": {"name": "r²SCAN, with Löwdin's projections of the states", "program": "our DFT code", "known_error": "In our tests on 61 crystals, our DFT code and VASP agreed within 0.05 eV on a centre and 1 point on a share nine times in ten, but another choice of orbitals often changes a share by 10 to 60% of itself, and typically moves a centre by 0.1 eV, or by 0.3 for an early metal's d and 0.7 for a metal's p."}, "notes": ["Our DFT code projects the states on free atoms' orbitals, made orthogonal by Löwdin's method, and our own script averages over energy, so counts and shares are approximate.", "A shell's centre is the mean energy of the middle 80% of its filled states, over all its element's atoms, and its marks are the means around their 10% and 90% points. Its count includes its share of the bonds, so a formally empty shell has one too.", "In our tests against measurement (in arXiv:1505.05245 and arXiv:2007.11150), r²SCAN put the d states of Zn and Cd 1.6 to 3.2 eV too high.", "Energies are from the Fermi level, and states are counted down to −12 eV, or −17 for Ti 3d and Zn 3d. A shell may have gaps between its marks, so its centre is a mean and needn't be a level. Weight in a distant band can pull a mark far out, and the centre too.", "Densities of states are of both spins, and are converged to about 5%, except beside narrow peaks and in dips. Those at the Fermi level are averaged over about 0.1 eV, so beside a steep edge they take in its tail.", "The rest of the states lies in shells that aren't named, such as most elements' outer s, or in no orbital, as between the atoms. Most metals' empty p shells aren't projected on, so their neighbours' counts and shares take in part of that weight.", "These states are calculated without spin–orbit coupling, which would split Pt 5d."], "structure": {"cell": {"a": 6.284}, "sites": [["Mg", "4a", 0, 0, 0], ["Ti", "4b", 0.5, 0.5, 0.5], ["Pt", "4c", 0.25, 0.25, 0.25], ["Zn", "4d", 0.75, 0.75, 0.75]], "relaxed_in": "r²SCAN", "starting_structure": "a calculated one from the Open Quantum Materials Database"}, "values": {"filled_shells": {"Ti 3d": {"electrons_per_atom": 3.2, "centre_eV": -1.8, "lower_mark_eV": -4.9, "upper_mark_eV": -0.2}, "Pt 5d": {"electrons_per_atom": 9.1, "centre_eV": -3.85, "lower_mark_eV": -4.9, "upper_mark_eV": -2.6}, "Zn 3d": {"electrons_per_atom": 10.0, "centre_eV": -7.55, "lower_mark_eV": -7.7, "upper_mark_eV": -7.4}}, "states_at_the_fermi_level_per_eV_per_atom": 0.48, "mean_states_per_eV_per_atom_in_ranges_from_the_fermi_level": {"−1.5 to 0 eV": 0.59, "−0.3 to 0 eV": 0.68, "0 to 0.3 eV": 0.19, "0 to 1.5 eV": 0.85}, "shares_at_the_fermi_level_percent": {"Ti 3d": 69, "Pt 5d": 10, "Zn 3d": 1, "the rest": 21}, "states_at_the_fermi_level_per_eV_per_atom_of_its_element": {"Ti 3d": 1.33, "Pt 5d": 0.18, "Zn 3d": 0.017}}, "ground_state": {"method": "r²SCAN", "program": "our DFT code", "energy_above_hull_meV_per_atom": 27, "magnetic_order": "none"}, "notes_on_the_results": {"notes": ["Within 1.5 eV of the Fermi level the density of states, per eV and atom and averaged over about 0.1 eV, is highest (2.52) at +1.30 eV. It stays above half of that from +1.02 to +1.48 eV. Within 1.5 eV of the Fermi level it is lowest (0.14) at +0.20 eV."]}, "run_times": {"this_property": ["Our DFT code, r²SCAN single point with density of states (4 atoms, 10×10×10 k-mesh, 18×18×18 k-mesh for the density of states): 20 s on 4 vCPUs (AMD EPYC)."]}}